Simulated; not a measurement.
{"formula": "Na5GaGe2", "space_group": "P2_1/m", "property": "Bader charges", "method": {"name": "r²SCAN, with Bader's analysis of the density", "program": "our DFT code", "known_error": "In our tests on over 100 crystals, our DFT code's and VASP's mean charges of an element differed by 0.01 e in the median, and by about 0.3 e at most, in perchlorates, where our DFT code's match a calculation with all the electrons."}, "notes": ["A Bader charge is not an oxidation state: in a salt it's usually smaller, and in an alloy it also counts how the atoms share the space.", "Our own script averages the atoms' charges, and gives any maximum of the density on a bond between two like atoms of a non-metal or metalloid to those atoms."], "caution": "The crystal's structure or ground state is in some doubt; see the notes after the results.", "values": {"mean_charges_e": {"Na": 0.78, "Ga": -0.55, "Ge": -1.67}, "mean_basin_volumes_Å3": {"Na": 12.0, "Ga": 37.2, "Ge": 56.5}}, "structure": {"cell": {"a": 5.586, "b": 9.226, "c": 8.24, "beta": 98.03}, "sites": [["Na", "2e", 0.0665, 0.25, 0.4828], ["Na", "4f", 0.1808, 0.573, 0.8853], ["Na", "4f", 0.4052, 0.5768, 0.3108], ["Ga", "2e", 0.3101, 0.25, 0.0947], ["Ge", "2e", 0.07, 0.25, 0.8396], ["Ge", "2e", 0.5398, 0.25, 0.3548]], "relaxed_in": "r²SCAN", "starting_structure": "a calculated one from the Materials Project"}, "ground_state": {"method": "r²SCAN", "program": "our DFT code", "energy_above_hull_meV_per_atom": 0, "magnetic_order": "none"}, "notes_on_the_results": {"notes": ["The remaining notes are on the crystal's structure and ground state.", "In r²SCAN, a gap as narrow as this crystal's is often half the real one, or less."]}, "run_times": {"this_property": ["Our DFT code, r²SCAN single point with Bader charges (16 atoms, 84 k-points): 14 s on 16 vCPUs (AMD EPYC)."]}}